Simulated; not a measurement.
{"formula": "Na3Bi", "space_group": "P-3c1", "property": "refractive index and optical absorption", "method": {"name": "r²SCAN+rVV10 by independent particles, moved to HSE06's gap, without excitons, local fields, phonons or spin–orbit coupling", "program": "dft", "known_error": "In our test on PbTe, whose gap spin–orbit coupling nearly closes, this method falsely made it a solar cell of 28% efficiency."}, "notes": ["If p, d or f levels of Bi form a band edge, spin–orbit coupling mixes them, which can shrink the spread between polarisations.", "The remaining notes are on the crystal's structure and ground state.", "Without spin–orbit coupling, the gap in r²SCAN+rVV10 of a compound of Pb, Bi or Po can be far wider than the real one, as it is in PbTe and Bi₂Te₃.", "With spin–orbit coupling a gap in r²SCAN+rVV10 is usually too narrow, so it needn't be nearer the real one than the gap without."], "caution": "Some of these results are doubtful; see the notes after them.", "structure": {"cell": {"a": 9.35, "c": 9.584}, "sites": [["Na", "2a", 0, 0, 0.25], ["Na", "4d", "1/3", "2/3", 0.2169], ["Na", "12g", 0.0239, 0.3467, 0.4166], ["Bi", "6f", 0.6651, 0, 0.25]], "relaxed_in": "r²SCAN+rVV10", "starting_structure": "a calculated one from the Materials Cloud three-dimensional crystals database, as copied in the data set Massive Atomic Diversity"}, "values": {"refractive_index_at_long_wavelengths": 3.27, "electronic_permittivity": 10.7, "refractive_index_at_589_nm": 4.11, "refractive_index_at_589_nm_by_polarisation": {"across c": 3.85, "along c": 4.59}, "birefringence_at_long_wavelengths": 0.176, "birefringence_at_589_nm": 0.734, "abbe_number": null, "onset_of_direct_absorption_at_1_per_μm_eV": 0.41, "onset_above_band_gap_eV": 0.18, "onset_of_direct_absorption_at_10_per_μm_eV": 1.86, "direct_absorption_at_589_nm_per_μm": 27, "efficiency_of_an_ideal_solar_cell_0.5_μm_thick_by_direct_absorption_percent": 2.3}, "ground_state": {"method": "r²SCAN+rVV10", "program": "dft", "energy_above_hull_meV_per_atom": 0, "magnetic_order": "none"}, "notes_on_the_results": {"notes": ["Spin–orbit coupling takes much of HSE06's gap, so this spectrum, which lacks it, may be far from the real one.", "Every transition is moved down by 0.03 eV, which makes the least direct gap 0.23 eV, as in HSE06. That is also its band gap.", "The transition across r²SCAN+rVV10's least direct gap, at Γ, is allowed: its Kane energy 2|p|²/m is 5.11 eV, as a mean over polarisations (7.7 across c and 0.00 along c). That is summed over the 2 transitions within about 0.03 eV of the lowest.", "Some polarisation reaches 1 per μm at 0.33 eV, and at 0.59 eV all of them do, a spread of 0.26 eV. By axis, it is first reached at 0.33 eV across c and 0.59 eV along c.", "Up to 7 eV, the mean ε₂, smoothed by 0.1 eV, has peaks of 14 at 2.4 eV and 9.4 at 3.9 eV.", "Light of 589 nm lies above the direct gap, so the index there is the real part of a complex one, which we haven't tested and which can change fast with the wavelength. The mean index doesn't rise from 656 nm to 486, where it is 3.92 and 3.14, so it has no Abbe number.", "Sunlight (AM1.5G) offers 69.0 mA/cm² above the band gap of 0.23 eV, of which a film 500 nm thick on a mirror, with no reflection at its front, absorbs 66.0. With only the radiative loss of a perfect absorber with that gap, a film's efficiency would be 2.3%.", "Spin–orbit coupling, which is left out, leaves little or no band gap, and may move the onsets too. A solar cell's efficiency could be far from this one.", "The onsets share the error of HSE06's gap. In our tests on 27 semiconductors to which it gave under 1 eV, HSE06 missed the measured gap by 0.2 eV on average."]}, "run_times": {"this_property": ["HSE06 single point with band energies, 3 runs (24 atoms, 3×3×3 k-mesh): from 41 s (bands at 4 k-points) to 54 s (bands at 3 k-points) on 32 vCPUs (AMD EPYC), summing to 2.3 min.", "r²SCAN+rVV10 single point with independent-particle optics (24 atoms, 4×4×4 k-mesh, 253 bands, k·p interpolation between the k-points): 45 s on 16 vCPUs (AMD EPYC).", "r²SCAN+rVV10 single point with independent-particle optics (24 atoms, 4×4×4 k-mesh, 1 k-point for the optics, 32 empty bands): 20 s on 16 vCPUs (AMD EPYC).", "Together these used 90 vCPU-minutes."]}}